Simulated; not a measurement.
{"formula": "MnNiAs6", "space_group": "C2/m", "property": "plasma frequency and Fermi velocity", "method": {"name": "r²SCAN", "program": "The DFT code and BoltzTraP2 26.3.1", "known_error": "In our tests on 28 metals, its plasma frequencies missed the measured ones by 13% in the median and were mostly too high, most of all in the magnets Fe and FeSn, at 1.7 and 2.6 times the measured."}, "notes": ["BoltzTraP2 interpolated the bands from 2663 irreducible k-points. The sums over the Fermi surface are at 300 K, without spin–orbit coupling. The plasma frequency is Drude's, unscreened. All electrons are taken to have one mean free path λ, which isn't calculated. Correlations that make electrons heavier are left out.", "These are the figures of the magnetic order that is given, and can change much with that order.", "The remaining notes are on the crystal's structure and ground state.", "r²SCAN can give a metal moments that are too large, or that the real one lacks, and can choose the wrong order."], "values": {"plasma_frequency_eV": 2.91, "rms_fermi_velocity_1e5_m_per_s": 3.73, "resistivity_times_mean_free_path_1e-16_ohm_m2": 23.9, "lowest_plasma_frequency_eV": 2.77, "highest_plasma_frequency_eV": 3.1, "resistivity_times_mean_free_path_along_best_axis_1e-16_ohm_m2": 21.3, "resistivity_times_mean_free_path_along_worst_axis_1e-16_ohm_m2": 26.0}, "structure": {"cell": {"a": 11.842, "b": 8.405, "c": 8.417, "beta": 134.63}, "sites": [["Mn", "4e", 0.25, 0.25, 0], ["Ni", "4f", 0.25, 0.25, 0.5], ["As", "4i", 0.1557, 0, 0.5067], ["As", "4i", 0.1498, 0, 0.7968], ["As", "8j", -0.0025, 0.352, 0.6508], ["As", "8j", 0.1478, 0.1534, 0.151]], "relaxed_in": "r²SCAN", "starting_structure": "a calculated one from the Alexandria database"}, "ground_state": {"method": "r²SCAN", "program": "dft", "energy_above_hull_meV_per_atom": 30, "magnetic_order": "antiferromagnetic"}, "notes_on_the_results": {"notes": ["The plasma frequency is 3.10 eV at 21° from the normal to the ab plane, 2.85 at 21° from a and 2.77 along b, with a root mean square of 2.91. On their own k-mesh, these sums have 0.43 states per eV and atom at the Fermi level.", "The resistivity times λ is 21.3 × 10⁻¹⁶ Ω m² at 10° from the normal to the ab plane, 25.2 at 10° from a and 26.0 along b, with a harmonic mean of 23.9."]}, "run_times": {"this_property": ["r²SCAN single point with band energies, 12 runs (16 atoms, 288 k-points, spin-polarised): from 1.9 min (bands at 320 k-points) to 6.0 min (bands at 532 k-points) on 16 vCPUs (Intel Xeon), summing to 45 min.", "BoltzTraP2, band interpolation and Boltzmann transport, 4 runs (16 atoms, 12 bands): from 3 s (132 irreducible k-points) to 31 s (2,663 irreducible k-points) on 4 vCPUs (AMD EPYC), summing to 44 s.", "Together these used 12 vCPU-hours."]}}